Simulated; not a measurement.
{"film": "amorphous La₂O₃", "gas": "H₂O", "method": "Plane-wave PAW DFT in VASP 6.6.1, at Γ, in fixed periodic cells with one neutral molecule or atom of the gas. The learned potential PET-MAD-S 1.6, with D3, proposed the sites and paths, and chose the optimiser's steps. Any structure here was then relaxed on r²SCAN+rVV10's own forces, with a cutoff of 400 eV and VASP's standard PAW datasets for most non-metals. Those settings also gave the vibrations, and leave multiple bonds such as N₂'s about 1% too long. Energies are single points at those structures, with more accurate datasets and a cutoff of 600 eV, in r²SCAN+rVV10, rev-vdW-DF2, PBE0-D3(BJ) and r²SCAN. The last lacks long-range dispersion, and any of them may prefer another site or path than the first's. Spin is assumed to be absent. Energies have no zero-point or thermal term, unless they say so.", "cells": "The film is modelled by 6 periodic cells, with no surface, which were chosen from 9 for a low energy and a wide gap. First the learned potential PET-MAD-S 1.6 quenched them from the melt at a median of about 400 K/ps, with springs to keep hot anions from pairing. r²SCAN, in an earlier build of our DFT code, then aged each by keeping whichever of over 100 local disturbances lowered it, and r²SCAN+rVV10 relaxed it to zero stress. This case tried 5 of them, with their atoms relaxed again in VASP.", "check_against_measurements": "This case has no verdict of its own. r²SCAN+rVV10's medians, with zero-point energy, were compared with measurements by marks that were set beforehand. Plain, melt-quenched amorphous SiO₂ passes, against silica glass. For He, Ne, H₂, O₂, Ar and N₂ the barriers to diffusion are off by 0.11 eV (14%) on average, and the permeabilities, at 200 to 1,000 °C, by a factor of 5. With Kr too, the permeabilities' activation energies are off by 0.16 eV (19%). Ar's barriers are too high, and O₂'s and N₂'s too low. SiO₂ of ordinary density that was built by bond switching is too open: its permeabilities are about 30 times too high, and their activation energies just miss their mark of 25%. A looser set of four barriers to diffusion, whose real films may differ from these cells, is off by 44%, and misses its mark of 35%. He's in amorphous ZrSiO₄ is within 1%, and water's is too low by under 10% in SiO₂ and by about a quarter in porous SiCOH, but H₂'s in hydrogenated carbon is six times too high. Against membranes that probably have pores or defects, with no mark, the activation energies of He and H₂ in SiC:H are six to eight times too high, and in the most methylated SiCOH, He's is about 20% too high and CO₂'s a third of the measured one. So a deposited film may pass a gas far more easily than these cells do.", "known_errors": "These are of the barrier to permeation in r²SCAN+rVV10, with percentages of the values' mean size. A case's cells scatter by 0.42 eV (37%) on average, as a standard deviation, so a median of five is itself rough. In cells of 22 films, nearly all of light elements, eight k-points or single points in a second code (our DFT code) each moved it by under 0.01 eV (under 1%) on average. Relaxing at the final settings moved it by 0.02 eV (1%), mostly through one cell that fell by a fifth. In the learned potential, eight copies of the cell with one molecule lowered it by 0.04 eV (3%) on average, and by up to 0.12 eV, in the 20 that converged. A harder search from another seed gave the same value, to 0.03 eV, in 24 of 28 cells, a lower one in two, a higher one in one, and no path in one. ", "film_alone": {"atoms_in_a_cell": {"La": 42, "O": 63}, "density_g_per_cm3": 6.2, "median_gap_at_Γ_eV": {"r²SCAN+rVV10": 3.69, "rev-vdW-DF2": 3.25, "PBE0-D3(BJ)": 5.51, "r²SCAN": 3.78}}, "definitions": "A cell's path is the lowest that was found on which the gas can go on without end, in any one direction, through the periodic film. A window is a narrow place between two voids, and a top is a maximum of the energy along a path. The barrier to permeation is the highest top's energy minus the free gas's, and is negative where the whole path lies below that. The barrier to diffusion is that top's energy minus the cell's lowest site's, for a gas that has come to equilibrium among the sites. The gas has to stay whole, with no new covalent bond, though it may bind to a metal's ion, and H₂O, NH₃, HF and H₂ to any cation. Nothing here includes pinholes, cracks, grain boundaries, pores wider than a cell or transport after a reaction, any of which can carry far more in a real film.", "cells_with_a_value": 0, "doubts": ["Some of these results are doubtful; see the notes after them."], "notes_on_the_results": {"doubts": ["The gas broke up or bonded to the film in 388 of the learned potential's 472 relaxations to a site, and in r²SCAN+rVV10's runs at 2 of 7 sites and tops. Those runs are left out. Many starts force it into tight places, so that share isn't a likelihood. Such a reaction could hold it more tightly, or carry it through in another form. A path also has to go round any hop in which it reacts, which can make the barrier far higher.", "There is no value in cells 1, 2, 4 and 5. The gas that the learned potential was shown reacted in at least four fifths of its first relaxations, so no path was searched for.", "There is no value in cell 3. The learned potential found no endless path on which the gas that it was shown stays whole, so DFT had none to try."]}, "run_times": ["r²SCAN+rVV10 relaxation and vibrations of the free gas, in VASP (3 atoms): 507 s on 16 vCPUs (Intel Xeon).", "single points in r²SCAN+rVV10, then rev-vdW-DF2, then r²SCAN, then PBE0-D3(BJ), in VASP, 10 runs (3 to 108 atoms): 158 to 14,137 s each on 16 vCPUs (AMD EPYC, Intel Xeon).", "r²SCAN+rVV10 relaxation of the film alone, in VASP, 5 runs (105 atoms): 457 to 2,039 s each on 16 vCPUs (AMD EPYC, Intel Xeon).", "the search for sites and paths with the learned potential PET-MAD-S 1.6, 5 runs (108 atoms): 304 to 1,030 s each on 16 vCPUs (AMD EPYC, Intel Xeon).", "r²SCAN+rVV10 relaxation of the gas at a site, in VASP, 7 runs (108 atoms): 670 to 2,715 s each on 16 vCPUs (AMD EPYC, Intel Xeon).", "single points in r²SCAN+rVV10, in VASP, 4 runs (105 atoms): 1,176 to 1,675 s each on 16 vCPUs (AMD EPYC, Intel Xeon).", "r²SCAN+rVV10 vibrations of the gas in the held film, in VASP, 4 runs (108 atoms): 2,750 to 4,326 s each on 16 vCPUs (AMD EPYC).", "a relaxation of the film alone, in VASP, with no result: 8,249 s on 16 vCPUs (AMD EPYC)."]}